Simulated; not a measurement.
{"formula": "LaAlO3", "space_group": "Cmcm", "property": "lattice thermal conductivity", "of": {"temperature_K": 600}, "method": {"name": "the phonons' Boltzmann equation with three-phonon, four-phonon and isotope scattering, and wave-like tunnelling between branches, on forces from r²SCAN", "program": "The DFT code, phono3py 4.13 and FourPhonon 1.3, with our own scripts for the force constants", "known_error": "In our test of r²SCAN near 300 K on 7 crystals with such strongly damped phonons, it was typically a factor of 1.4 from the measured value, and mostly too low."}, "notes": ["The crystal is taken as perfectly ordered, and any mixing of its elements on one kind of site, as in a solid solution, would usually lower the conductivity, and greatly if their masses differ widely.", "The conductivity is a mean over directions, for the perfect lattice as it is at 0 K, whether or not that survives to this temperature.", "The force constants were fitted to the forces in 48 randomly displaced supercells, with Born charges found by perturbation theory with r²SCAN.", "The strongest bonds set the cubic forces' share, which says little of a loosely held atom.", "The carriers' medians are weighted by the heat that each mode carries, and that of the free path needn't be the product of the other two. These medians follow whichever modes still carry the heat, so more scattering can raise them.", "Branches are counted from the lowest at each wavevector.", "The phonons' mesh has 210 wavevectors, and a listed mode's share of the heat is that of all its equivalent wavevectors together. The modes nearest Γ also stand for the longer waves that the mesh misses, so their shares, and those of the lowest frequencies, depend on the mesh.", "Tunnelling between branches is in the conductivity, and is left out of the shares of the heat and of the medians.", "An element's sites are numbered in the order in which the structure lists them.", "Wavevectors q are in the reciprocal axes of the conventional cell.", "The remaining notes are on the crystal's structure and ground state.", "The gap in r²SCAN is typically 20 to 30% too narrow, by our tests."], "caution": "Some of these results are doubtful; see the notes after them.", "structure": {"cell": {"a": 12.304, "b": 7.095, "c": 10.177}, "sites": [["La", "4a", 0, 0, 0], ["La", "8e", 0.3292, 0, 0], ["Al", "4c", 0, 0.406, 0.25], ["Al", "8g", 0.1289, 0.7944, 0.25], ["O", "4c", 0, 0.9042, 0.25], ["O", "8f", 0, 0.3118, 0.0911], ["O", "8g", 0.1191, 0.5458, 0.25], ["O", "16h", 0.1773, 0.1565, 0.5936]], "relaxed_in": "r²SCAN", "starting_structure": "a calculated one from the Alexandria database"}, "values": {"conductivity_W_per_m_K": 2.2, "conductivity_by_axis_W_per_m_K": {"a": 1.9, "b": 2.0, "c": 2.7}, "isotopically_pure_conductivity_W_per_m_K": 2.2, "conductivity_in_100_nm_grains_W_per_m_K": 1.8, "conductivity_by_axis_within_one_100_nm_grain_W_per_m_K": {"a": 1.6, "b": 1.7, "c": 2.2}, "frequency_below_which_heat_is_carried_in_100_nm_grains_cm-1": {"50%": 63, "90%": 385}, "percent_of_heat_by_the_lowest_three_branches_in_100_nm_grains": 65, "lattice_thermal_diffusivity_mm2_per_s": 0.87, "isochoric_heat_capacity_MJ_per_m3_K": 2.55, "heat_carriers": {"median_free_path_nm": 19, "median_speed_km_per_s": 3.1, "median_lifetime_ps": 4.7, "percent_of_heat_capacity_that_carries_half_the_heat": 0.46}, "frequency_below_which_heat_is_carried_cm-1": {"50%": 56, "90%": 322}, "percent_of_heat_by_frequency_cm-1": {"0 to 50": 42, "50 to 100": 37, "100 to 150": 5, "150 to 200": 2, "200 to 250": 2, "250 to 300": 2, "300 to 350": 2, "350 to 400": 2, "400 to 450": 1, "450 to 500": 1, "over 500": 5}, "percent_of_heat_by_branch": {"1": 25, "2": 28, "3": 19, "4": 3, "5": 3, "6": 1, "7 to 90": 20}, "modes_that_carry_the_most_heat": [{"branch": 2, "at": "q = (0, 0, 1/5)", "equivalent_wavevectors": 2, "frequency_cm-1": 27, "speed_km_per_s": 4.0, "lifetime_ps": 32, "percent_of_heat": 4.3}, {"branch": 3, "at": "q = (0, 0, 1/5)", "equivalent_wavevectors": 2, "frequency_cm-1": 44, "speed_km_per_s": 6.7, "lifetime_ps": 9.0, "percent_of_heat": 3.4}, {"branch": 3, "at": "q = (0, 1/7, 1/5)", "equivalent_wavevectors": 4, "frequency_cm-1": 63, "speed_km_per_s": 6.2, "lifetime_ps": 5.4, "percent_of_heat": 3.2}, {"branch": 1, "at": "q = (0, 0, 1/5)", "equivalent_wavevectors": 2, "frequency_cm-1": 25, "speed_km_per_s": 3.8, "lifetime_ps": 26, "percent_of_heat": 3.1}, {"branch": 2, "at": "q = (0, 1/7, 0)", "equivalent_wavevectors": 2, "frequency_cm-1": 27, "speed_km_per_s": 3.9, "lifetime_ps": 23, "percent_of_heat": 3.0}, {"branch": 3, "at": "q = (0, 1/7, 0)", "equivalent_wavevectors": 2, "frequency_cm-1": 40, "speed_km_per_s": 5.8, "lifetime_ps": 9.7, "percent_of_heat": 2.8}, {"branch": 2, "at": "q = (0, 1/7, 1/5)", "equivalent_wavevectors": 4, "frequency_cm-1": 33, "speed_km_per_s": 3.5, "lifetime_ps": 14, "percent_of_heat": 2.6}, {"branch": 2, "at": "q = (1/3, 1/7, 0)", "equivalent_wavevectors": 4, "frequency_cm-1": 44, "speed_km_per_s": 3.6, "lifetime_ps": 9.9, "percent_of_heat": 2.5}], "heat_capacity_weighted_anharmonic_linewidth_percent_of_frequency": 5.2, "cubic_forces_at_classical_thermal_displacements_percent_of_harmonic": 20, "four_phonon_percent_of_heat_carrying_phonons_scattering": 10, "tunnelling_percent_of_conductivity": 26}, "ground_state": {"method": "r²SCAN", "program": "dft", "energy_above_hull_meV_per_atom": 50, "magnetic_order": "none"}, "notes_on_the_results": {"notes": ["The conductivity would be 9% higher without four-phonon scattering, and unchanged in the relaxation-time approximation.", "Our own correction for the longest sound waves, which phono3py's mesh samples poorly, gives 13% of the conductivity.", "The grains' walls are taken to scatter every phonon. The conductivity in grains includes 0.57 W/(m K) of tunnelling, which was calculated again with the walls' scattering added to the modes' widths. The values by axis within one grain include tunnelling.", "Tunnelling isn't calculated again for the mean values without four-phonon scattering and with one isotope of each element, but is held at 0.57 W/(m K).", "By the fitted force constants, the lowest optical mode at Γ is 83 cm⁻¹, moving the atoms mostly along a, with 96% of its kinetic energy on La (60% on La1 and 36% on La2); and the lowest mode of the waves that double the cell, at q = (0, 0, 1/2), is 59 cm⁻¹, moving the atoms mostly along a, with 78% of its kinetic energy on La (44% on La2 and 35% on La1) and 15% on O. A mode can be low because its atoms are heavy, so these shares needn't show which atom is held most loosely.", "At 600 K its phonons are strongly damped. Heat then also shifts their frequencies, which is left out, and can change the value by a third or more.", "A separate calculation of its harmonic spectrum, by frozen waves, found no imaginary mode at its own wavevectors.", "The remaining notes are on the crystal's structure and ground state.", "The crystal lies 50 meV per atom above another structure of this formula, a measured one (COD 1521190) in space group R-3c."]}, "run_times": {"this_property": ["Drawing of randomly displaced supercells: 2 s on 4 vCPUs (AMD EPYC).", "r²SCAN single point, 46 runs: from 8 s (90 atoms, 2 k-points) to 49 s (150 atoms, 6 k-points) on 16 vCPUs (AMD EPYC), summing to 14 min.", "r²SCAN single point, 6 runs (1 k-point): from 16 s (90 atoms) to 25 s (120 atoms) on 4 vCPUs (AMD EPYC), summing to 1.9 min.", "r²SCAN DFPT permittivity and Born charges with their ground state (30 atoms, 24 k-points, further k-points of its own for the field's response): 21 s on 16 vCPUs (AMD EPYC).", "phono3py and FourPhonon, phonon Boltzmann transport with three-phonon scattering and randomly sampled four-phonon processes, after a fit of force constants to given forces (30 atoms, 210 three-phonon q-points): 12 min on 16 vCPUs (AMD EPYC).", "Together these used 7.2 vCPU-hours."]}}